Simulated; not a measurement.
{"material": "amorphous SiO₂/largely crystalline HfO₂ with an oxide layer of 50% Cs and 50% Sc", "family": "dipole layers between amorphous silica and largely crystalline hafnia", "design": {"dopant": "Cs", "codopant": "Sc", "share": 50}, "added_cations_1e14_per_cm2": {"Cs": 3.63, "Sc": 3.63}, "method": "Learned potentials made this structure. NEP89 quenched the two films, and PET-MAD relaxed them, and then, with every mass set to 25 u, melted the middle of the stack at 5000 K, held it at 3200 K for 4.5 ps, cooled it to 1400 K in 9 ps and then to 100 K, and relaxed it. r²SCAN at 500 eV (PAW, Γ point, dipole correction) then relaxed it for up to 12 steps, towards 0.12 eV/Å. Atoms tagged 0 stayed where the potentials put them, and those tagged 2 moved as one body. The undoped stacks' and crystalline oxides' values were calculated beforehand in the DFT code, with the same PAW files. A threshold shift is the vacuum step of a blank, which is the same stack with a layer of HfO₂, less this stack's.", "check_against_measurements": "This method missed its check: for six elements, differences between mean shifts were 0.32 V off, where 0.25 was allowed and predicting no change gives 0.44. That supports a large change's direction, and not its size. The other quantities are unchecked. No measured shift was compared for Cs. Measured with Sc alone, in other stacks: −0.05 V for a whole film of its oxide, with fixed charge taken out (Adachi et al., ECS Transactions 11(4), 157, 2007).", "limits": "There is no silicon channel, gate metal or fixed charge, and the layer was put at the interface by hand. The potentials have no explicit long-range electrostatics. PET-MAD's energies favour large dipoles more than r²SCAN's do, so it probably exaggerates differences between layers. The slab's free faces can set its gap. The melt's height is fixed by an assumed volume for each oxide, which the added thickness mostly repeats.", "note": "This is one small glass. Its step scatters from glass to glass by 0.6 to 1.2 V, depending on the layer, so only the mean of many is a prediction. A state's shares are as the DFT code divides it among the atoms, and another division would give other shares.", "zero_of_the_shifts": "The blank only adds HfO₂ to HfO₂, which should shift nothing, yet its vacuum step lies 0.26 ± 0.05 V from that of the stack with no layer, for an unknown cause. So the zero of these shifts is unsure by about that much, and those from the blank were mostly more negative than the measured ones.", "threshold_shift_of_all_cells_V": {"mean": -1.004, "standard_error": 0.094, "cells": 127, "mean_from_the_stack_with_no_layer": -0.738}, "r2SCAN": {"vacuum_step_hafnia_less_silica_eV": -0.651, "slab_gap_eV": 4.129, "highest_filled_state_shares": {"O": 0.91, "Si": 0.01, "Hf": 0.01, "Cs": 0.03, "Sc": 0.04}, "lowest_empty_state_shares": {"O": 0.6, "Si": 0.37, "Hf": 0.0, "Cs": 0.03, "Sc": 0.0}, "threshold_shift_V": -0.873, "largest_force_left_eV_per_angstrom": 0.479, "dopants": {"Cs": {"effective_coordination_number": 7.92, "oxygen_bond_angstrom": 3.134, "share_of_its_oxygens_on_Si": 0.63, "share_of_its_oxygens_on_Hf": 0.47}, "Sc": {"effective_coordination_number": 4.32, "oxygen_bond_angstrom": 2.006, "share_of_its_oxygens_on_Si": 0.57, "share_of_its_oxygens_on_Hf": 0.36}}, "Si_O_Si_bridges": 42, "oxygens_on_one_Si": 12, "O_O_bonds": 0}, "structure_from_the_learned_potentials": {"cell_angstrom": [10.5, 10.5, 30.0], "elements": "O Si Si O O O Si O O O O Si O Si Si O Si Si O O O Si Si O O O O O O O O O Si O O O Si Si O O O Si O O O O Si O Si O Si O O O O Si O O Si Si O O Si Si O O Si O Si O O O Hf O O Hf O O Hf O O O Hf Hf Hf O O Hf O O Hf O O Hf O O O Hf O O O O O O Hf Hf O O O O O O O O O O O Hf Hf O O O O O O Hf Hf O O Hf O O Hf Hf Hf O O O O Hf O Hf Hf Hf Cs O Sc Sc O Cs Sc Cs O O Cs O O O Sc O", "tags": "1101111001111010111110111011011110010100000000110000011001111100100100001221221122211221221112221111111221112112122212211121221222112222211112211111111111111111", "positions_angstrom": [[1.768, 2.398, 9.551], [2.12, 8.714, 9.553], [0.545, 3.571, 9.045], [3.531, 4.553, 15.496], [10.191, 4.216, 10.251], [8.785, 6.351, 14.567], [8.798, 2.317, 15.266], [4.433, 6.752, 5.458], [5.133, 9.379, 5.954], [7.072, 10.255, 10.13], [4.835, 5.435, 9.692], [8.748, 4.927, 10.65], [2.815, 3.696, 13.052], [8.955, 9.348, 7.094], [2.441, 0.933, 15.926], [5.259, 4.156, 5.514], [0.886, 8.927, 12.218], [9.832, 1.124, 12.527], [2.349, 9.179, 12.793], [4.661, 1.572, 10.07], [1.08, 5.051, 14.356], [8.358, 6.497, 8.348], [2.06, 2.258, 12.98], [8.431, 3.754, 14.619], [0.473, 2.276, 12.612], [4.256, 7.725, 7.895], [8.821, 6.412, 9.911], [0.11, 7.603, 12.655], [6.817, 6.023, 8.272], [0.995, 0.465, 16.556], [10.397, 10.14, 12.715], [8.86, 1.375, 13.847], [6.03, 0.906, 9.421], [9.848, 2.943, 8.07], [9.446, 10.3, 8.308], [2.318, 1.561, 14.42], [4.066, 5.213, 5.892], [2.951, 1.302, 10.178], [5.896, 3.523, 7.924], [5.955, 1.586, 5.999], [10.474, 4.151, 5.781], [6.244, 3.152, 6.378], [1.408, 8.662, 8.131], [2.59, 8.597, 5.891], [10.284, 9.016, 6.169], [8.441, 7.936, 7.668], [8.122, 5.104, 13.787], [9.231, 1.069, 10.945], [6.064, 0.06, 6.612], [7.864, 3.404, 6.192], [1.165, 8.214, 6.598], [2.559, 4.74, 5.444], [1.379, 4.453, 7.947], [7.438, 1.728, 8.996], [2.788, 1.427, 11.787], [1.242, 4.994, 6.396], [0.971, 6.608, 6.427], [2.817, 7.169, 9.694], [2.657, 4.931, 14.152], [8.485, 0.562, 9.56], [7.6, 1.859, 16.295], [7.321, 4.298, 10.081], [9.262, 3.897, 6.856], [3.867, 6.323, 8.685], [2.844, 10.232, 9.669], [5.434, 0.229, 8.112], [4.122, 8.143, 6.297], [0.916, 8.846, 10.603], [6.134, 4.733, 8.985], [9.126, 5.378, 7.498], [7.634, 10.082, 6.455], [3.843, 5.244, 7.491], [4.342, 5.196, 17.273], [5.514, 7.543, 22.739], [5.513, 10.266, 22.546], [0.126, 1.816, 18.1], [9.014, 7.543, 22.738], [7.266, 5.057, 24.5], [9.752, 7.518, 19.398], [8.734, 5.875, 18.854], [9.016, 10.266, 22.546], [0.263, 2.616, 24.55], [9.014, 3.764, 24.127], [8.745, 4.635, 20.292], [3.383, 2.089, 18.958], [3.763, 5.057, 24.501], [9.012, 2.292, 22.738], [7.037, 2.515, 18.202], [3.763, 7.865, 24.553], [7.263, 2.615, 24.556], [9.082, 10.353, 20.439], [0.28, 0.945, 20.955], [9.242, 0.542, 18.552], [9.015, 9.013, 24.129], [0.264, 7.865, 24.552], [0.265, 10.308, 24.503], [8.252, 8.668, 19.81], [2.154, 4.951, 20.185], [3.213, 10.01, 15.832], [5.437, 1.377, 18.832], [7.294, 5.991, 20.996], [1.836, 0.77, 18.916], [3.733, 6.233, 20.918], [0.263, 5.058, 24.501], [2.014, 3.763, 24.127], [4.006, 7.704, 19.37], [6.947, 3.597, 20.034], [3.944, 3.792, 19.944], [7.264, 10.306, 24.503], [3.69, 1.039, 20.776], [4.917, 6.758, 16.36], [9.016, 5.017, 22.543], [2.362, 8.653, 18.76], [2.015, 10.266, 22.546], [5.514, 5.017, 22.545], [5.514, 2.292, 22.74], [7.254, 0.726, 20.868], [5.514, 3.764, 24.128], [7.263, 6.428, 23.027], [5.214, 8.311, 14.004], [9.102, 3.138, 18.839], [0.27, 5.832, 20.58], [2.014, 2.292, 22.738], [5.8, 3.808, 17.457], [3.764, 2.616, 24.554], [3.764, 1.177, 23.029], [5.583, 5.009, 20.455], [7.264, 7.865, 24.555], [2.013, 5.017, 22.544], [2.014, 9.013, 24.128], [1.538, 3.322, 19.118], [3.758, 9.006, 20.887], [0.263, 6.427, 23.026], [5.515, 9.014, 24.129], [0.262, 1.177, 23.028], [2.014, 7.544, 22.736], [3.764, 10.307, 24.504], [2.752, 5.885, 18.496], [10.26, 8.092, 17.638], [1.933, 9.976, 20.461], [0.248, 8.892, 20.564], [7.263, 1.178, 23.029], [3.763, 6.428, 23.027], [5.409, 10.398, 20.371], [0.211, 5.122, 17.0], [1.576, 7.836, 15.434], [0.231, 6.807, 14.365], [1.407, 8.998, 17.016], [6.538, 5.25, 13.622], [7.622, 8.251, 12.211], [5.196, 6.451, 14.41], [5.452, 2.295, 14.15], [5.44, 9.027, 18.986], [3.149, 2.009, 16.937], [7.251, 8.846, 16.744], [5.359, 6.166, 18.887], [3.326, 6.328, 13.656], [10.088, 2.468, 16.22], [3.264, 8.55, 14.36], [8.735, 5.008, 12.244]]}, "structure_after_r2SCAN": {"cell_angstrom": [10.5, 10.5, 30.0], "elements": "O Si Si O O O Si O O O O Si O Si Si O Si Si O O O Si Si O O O O O O O O O Si O O O Si Si O O O Si O O O O Si O Si O Si O O O O Si O O Si Si O O Si Si O O Si O Si O O O Hf O O Hf O O Hf O O O Hf Hf Hf O O Hf O O Hf O O Hf O O O Hf O O O O O O Hf Hf O O O O O O O O O O O Hf Hf O O O O O O Hf Hf O O Hf O O Hf Hf Hf O O O O Hf O Hf Hf Hf Cs O Sc Sc O Cs Sc Cs O O Cs O O O Sc O", "tags": "1101111001111010111110111011011110010100000000110000011001111100100100001221221122211221221112221111111221112112122212211121221222112222211112211111111111111111", "positions_angstrom": [[1.751, 2.365, 9.494], [2.045, 8.631, 9.589], [0.545, 3.571, 9.045], [3.157, 4.139, 15.196], [10.206, 4.223, 10.234], [8.548, 6.09, 14.525], [8.629, 1.888, 15.012], [4.433, 6.752, 5.458], [5.133, 9.379, 5.954], [7.052, 10.249, 10.118], [4.833, 5.43, 9.686], [8.752, 4.893, 10.637], [2.609, 3.627, 12.734], [8.955, 9.348, 7.094], [2.396, 0.578, 15.579], [5.259, 4.156, 5.514], [0.883, 8.816, 12.246], [9.793, 1.044, 12.351], [2.428, 8.969, 12.597], [4.614, 1.515, 10.06], [0.945, 5.139, 14.06], [8.358, 6.497, 8.348], [1.908, 2.18, 12.818], [8.564, 3.456, 14.572], [0.314, 2.282, 12.522], [4.256, 7.725, 7.895], [8.812, 6.39, 9.914], [-0.011, 7.723, 12.997], [6.817, 6.023, 8.272], [0.987, -0.075, 16.107], [10.575, 10.192, 12.569], [8.634, 1.121, 13.512], [6.007, 0.891, 9.426], [9.848, 2.943, 8.07], [9.446, 10.3, 8.308], [2.195, 1.455, 14.224], [4.066, 5.213, 5.892], [2.888, 1.23, 10.114], [5.896, 3.523, 7.924], [5.955, 1.586, 5.999], [10.474, 4.151, 5.781], [6.244, 3.152, 6.378], [1.408, 8.662, 8.131], [2.59, 8.597, 5.891], [10.284, 9.016, 6.169], [8.441, 7.936, 7.668], [8.091, 4.772, 13.735], [9.262, 1.032, 10.793], [6.064, 0.06, 6.612], [7.864, 3.404, 6.192], [1.165, 8.214, 6.598], [2.559, 4.74, 5.444], [1.379, 4.453, 7.947], [7.402, 1.714, 8.956], [2.661, 1.286, 11.702], [1.242, 4.994, 6.396], [0.971, 6.608, 6.427], [2.796, 7.115, 9.677], [2.495, 4.821, 13.869], [8.45, 0.542, 9.49], [7.375, 1.347, 15.902], [7.32, 4.275, 10.063], [9.262, 3.897, 6.856], [3.867, 6.323, 8.685], [2.757, 10.152, 9.666], [5.434, 0.229, 8.112], [4.122, 8.143, 6.297], [0.817, 8.594, 10.624], [6.134, 4.733, 8.985], [9.126, 5.378, 7.498], [7.634, 10.082, 6.455], [3.843, 5.244, 7.491], [4.215, 4.407, 16.868], [5.377, 6.545, 22.346], [5.376, 9.268, 22.152], [0.01, 1.02, 17.797], [8.877, 6.544, 22.344], [7.129, 4.059, 24.107], [9.814, 6.67, 18.675], [8.749, 5.035, 18.368], [8.879, 9.268, 22.153], [0.126, 1.618, 24.157], [8.877, 2.766, 23.734], [8.663, 3.845, 19.868], [3.27, 1.231, 18.677], [3.626, 4.059, 24.108], [8.875, 1.294, 22.344], [6.841, 1.692, 17.879], [3.626, 6.867, 24.159], [7.126, 1.617, 24.163], [8.975, 9.343, 20.014], [0.17, -0.043, 20.533], [9.226, -0.374, 18.162], [8.878, 8.015, 23.736], [0.128, 6.867, 24.159], [0.128, 9.31, 24.11], [8.269, 7.719, 19.109], [2.015, 4.018, 19.88], [3.39, 9.831, 15.408], [5.287, 0.478, 18.481], [7.163, 5.091, 20.58], [1.806, -0.239, 18.448], [3.602, 5.31, 20.557], [0.126, 4.06, 24.108], [1.878, 2.765, 23.734], [3.853, 6.768, 19.013], [6.841, 2.719, 19.656], [3.787, 2.836, 19.768], [7.127, 9.308, 24.11], [3.531, 0.072, 20.426], [4.957, 5.971, 16.058], [8.879, 4.019, 22.15], [2.134, 7.642, 18.451], [1.878, 9.268, 22.153], [5.378, 4.019, 22.151], [5.378, 1.294, 22.347], [7.134, -0.309, 20.448], [5.378, 2.766, 23.734], [7.126, 5.43, 22.634], [5.364, 7.934, 13.863], [8.973, 2.266, 18.513], [0.14, 4.924, 20.2], [1.878, 1.293, 22.345], [5.54, 2.938, 17.198], [3.627, 1.618, 24.16], [3.627, 0.179, 22.636], [5.447, 4.085, 20.072], [7.128, 6.867, 24.161], [1.876, 4.019, 22.151], [1.877, 8.015, 23.735], [1.368, 2.351, 18.925], [3.626, 8.063, 20.525], [0.126, 5.429, 22.633], [5.378, 8.015, 23.736], [0.126, 0.179, 22.634], [1.877, 6.545, 22.343], [3.627, 9.309, 24.111], [2.642, 4.939, 18.174], [10.253, 7.312, 16.822], [1.801, 9.031, 20.085], [0.108, 7.918, 20.111], [7.126, 0.179, 22.636], [3.626, 5.43, 22.633], [5.256, 9.457, 19.985], [0.341, 4.179, 16.55], [1.852, 7.528, 15.233], [0.03, 6.751, 14.682], [1.444, 8.549, 16.784], [6.512, 4.63, 13.474], [7.701, 8.25, 12.206], [5.303, 6.035, 14.139], [5.324, 1.772, 13.6], [5.264, 8.118, 18.585], [2.949, 1.613, 16.728], [7.108, 8.324, 16.374], [5.213, 5.276, 18.545], [3.419, 6.067, 13.443], [9.9, 1.722, 15.968], [3.397, 8.23, 14.1], [8.757, 4.864, 12.223]]}, "run_times": ["melt and quench of 2 cells with the learned potential PET-MAD, 64 runs (160 atoms): 2,066 to 4,854 s each on 4 vCPUs (AMD EPYC, Intel Xeon).", "r²SCAN relaxation, 127 runs (160 atoms): 124 to 1,353 s each on 16 vCPUs (AMD EPYC, Intel Xeon).", "HSE06 single point, 4 runs (160 atoms): 469 to 1,361 s each on 16 vCPUs (AMD EPYC, Intel Xeon)."]}